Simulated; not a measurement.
{"formula": "Sr2Cu2CoO2S2", "space_group": "I4/mmm", "property": "vacancy", "of": {"defect": "S vacancy", "charge": 0}, "method": {"name": "r²SCAN supercell, relaxed in a fixed cell", "program": "dft", "known_error": "In 25 pure metals the vacancy's energy was 0.3 eV from the measured one on average and up to 1.1 eV off, and five vacancies other than O's in compounds with a gap were 0.2 to 1.1 eV too low; no alloy or metallic compound was checked, and of magnetic compounds only two oxides, whose O vacancies were 0.3 and 0.9 eV too high."}, "notes": ["It is in an antiferromagnetic supercell of 72 atoms that repeats every 11.0 Å.", "In the compound the chemical potential of S is at most its element's, and wherever it is lower, the vacancy costs less by as much.", "Only the neutral defect was calculated, though in a crystal with a gap a charged one may cost less.", "The remaining notes are on the crystal's structure and ground state.", "r²SCAN can choose the wrong magnetic order, or give one to a crystal that really has none.", "r²SCAN puts the magnetic metals Cr, Fe and Co too low in energy beside many of their compounds, so this crystal's energy above the hull may be too high."], "caution": "The crystal's structure or ground state is in some doubt; see the notes after the results.", "structure": {"cell": {"a": 3.94, "c": 18.192}, "sites": [["Sr", "4e", 0, 0, 0.4076], ["Cu", "4d", 0, 0.5, 0.25], ["Co", "2a", 0, 0, 0], ["O", "4c", 0, 0.5, 0], ["S", "4e", 0, 0, 0.174]], "relaxed_in": "r²SCAN", "starting_structure": "a measured one from the Crystallography Open Database"}, "values": {"formation_energy_with_its_atom_put_in_its_element_eV": 3.08, "the_same_with_no_atom_moved_eV": 3.59, "element_as": "orthorhombic S₈ (space group Fddd)", "change_of_net_moment_muB": 0.0}, "ground_state": {"method": "r²SCAN", "program": "dft", "energy_above_hull_meV_per_atom": 65, "magnetic_order": "antiferromagnetic"}, "notes_on_the_results": {"notes": ["Relaxing moves the nearest atoms: 4 Cu by up to 0.50 Å inwards. The only distance that shortens by 0.4 Å or more, to under 3.6 Å, is Cu–Cu, from 3.94 to 2.63 Å.", "The crystal's gap in r²SCAN is 1.36 eV, and the vacancy leaves no level deep in it, and no free electrons or holes. Its filled levels lie in the valence band or near it, so any electrons that it frees lie that low, which doesn't rule out a deep donor.", "A learned potential (PET-OMat) gave DFT its first guess. It also pushed the atoms around this vacancy to look for other minima, and the lowest that it reached in that way led DFT to the form that counts. Such a search can miss a still lower one. Also relaxed: the same site from its first guess, 0.05 eV higher (its largest move is Cu's 0.26 Å and its shortest new contact is Cu–Cu at 3.45 Å).", "The remaining notes are on the crystal's structure and ground state.", "In its magnetic order, a distortion strains the crystal by up to 0.9%, which is averaged out in the structure that is given.", "Without a U, the gap in r²SCAN of a compound with moments on an open d shell can be several times too narrow."]}, "run_times": {"this_property": ["The learned potential PET-OMat, relaxations of a supercell with a vacancy (71 atoms, 1 defect position): 40 s on 16 vCPUs (Intel Xeon).", "r²SCAN relaxation in a fixed cell, 3 runs (6 k-points, spin-polarised): from 69 s (72 atoms, 4 steps) to 6.3 min (71 atoms, 5 steps) on 16 vCPUs, summing to 10 min.", "r²SCAN single point, 2 runs (18 atoms, spin-polarised): 61 s (24 k-points) and 1.7 min (72 k-points) on 4 vCPUs (Intel Xeon).", "r²SCAN single point, 3 runs (71 atoms, spin-polarised): from 2.2 min (6 k-points) to 8.9 min (18 k-points) on 16 vCPUs (Intel Xeon), summing to 19 min.", "Together these used 8.1 vCPU-hours.", "Its runs, timed or not, include those on the perfect crystal, but not any shared ones behind its element's energy."]}}